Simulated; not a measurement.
{"formula": "Ag2PbPuBr8", "space_group": "P-1", "property": "effective masses", "method": {"name": "r²SCAN+rVV10 without spin–orbit coupling or phonons, as the bare bands' conductivity masses, averaged over each edge's carriers at 300 K", "program": "The DFT code and BoltzTraP2 26.3.1", "known_error": "We have no test on magnets or on bands as narrow as its electrons', whose masses depend strongly on the functional, and whose real carriers often hop as small polarons."}, "notes": ["A carrier's mass is the harmonic mean over directions.", "The distance to the next band is the least at one k-point, among the states within 0.1 eV of the edge.", "A density-of-states mass is that of one band with both spins which would hold as many carriers.", "The moments are held in their order, which a real crystal may have lost at 300 K. Another order, even of nearly the same energy, can halve or double a heavy mass.", "Values are capped at 50 mₑ. A heavier mass is only rough, and the interpolation's noise can make it far too light.", "In reality an actinide's 5f bands are much changed by spin–orbit coupling and by correlation, which are left out, so the figures for any edge that is made of them are only a rough guide.", "Coordinates of k are in the reciprocal axes of the conventional cell.", "The remaining notes are on the crystal's structure and ground state.", "A partly filled 5f shell has several states in r²SCAN, and a calculation can end in one that is up to 0.1 eV per atom above the lowest, with another gap and another ranking of the magnetic orders.", "r²SCAN puts the filled 5f levels of plutonium too high and the empty ones too low, so the real gap may be much wider than r²SCAN's, as it was by 1.5 to 2 eV in our tests of three dioxides.", "The ground state's two gaps alone don't show whether spin–orbit coupling has inverted the bands.", "r²SCAN+rVV10 can choose the wrong magnetic order, or give one to a crystal that really has none."], "caution": "Some of these results are doubtful; see the notes after them.", "values": {"electron_mass_mₑ": 29, "electron_masses_by_direction_mₑ": {"at 10° from c": 13, "at 27° from [1−10]": 46, "at 15° from [110]": "over 50"}, "electron_density_of_states_mass_mₑ": 9.7, "effective_density_of_conduction_states_at_300_K_per_cm3": 7.6e+20, "conduction_bottom_at": "zone-boundary point k = (0.5, 0, 0)", "distance_to_the_next_conduction_band_of_its_spin_eV": 0.27, "distance_to_the_conduction_bottom_of_the_other_spin_eV": 1.28, "hole_mass_mₑ": 2.0, "hole_masses_by_direction_mₑ": {"along [1−1−1]": 1.0, "at 2° from [1−11]": 2.2, "at 13° from [110]": 24}, "hole_density_of_states_mass_mₑ": 3.7, "effective_density_of_valence_states_at_300_K_per_cm3": 1.8e+20, "valence_top_at": "zone-boundary point k = (0.5, 0, −0.5)", "distance_to_the_next_valence_band_of_its_spin_eV": 0.17, "distance_to_the_valence_top_of_the_other_spin_eV": 0.01}, "structure": {"cell": {"a": 6.735, "b": 6.802, "c": 8.826, "alpha": 70.78, "beta": 90.61, "gamma": 79.14}, "sites": [["Ag", "2i", 0.5185, 0.2833, 0.1973], ["Pb", "1a", 0, 0, 0], ["Pu", "1b", 0, 0, 0.5], ["Br", "2i", 0.0884, 0.2728, 0.2013], ["Br", "2i", 0.13, 0.2323, 0.6723], ["Br", "2i", 0.3782, 0.7595, 0.509], ["Br", "2i", 0.4184, 0.7363, 0.087]], "relaxed_in": "r²SCAN+rVV10", "starting_structure": "a calculated one from the Alexandria database"}, "ground_state": {"method": "r²SCAN+rVV10", "program": "dft", "energy_above_hull_meV_per_atom": 33, "magnetic_order": "ferromagnetic", "kind_of_order_is_decided_in_this_method": false}, "notes_on_the_results": {"notes": ["Electrons, whose edge lies at the zone-boundary point k = (0.5, 0, 0): 12.9 mₑ at 10° from c, 45.6 at 27° from [1−10] and 170 at 15° from [110], with a harmonic mean of 28.5. Their density-of-states mass, that of one band with both spins which would hold as many carriers as all their valleys do, is 9.74 mₑ. At the edge's own wavevector, the next band of its spin lies 0.35 eV higher. Among the states within 0.1 eV of the edge, that vertical distance falls to about 0.27 eV. The other spin's edge lies about 1.28 eV higher.", "The gap of these bands, 0.17 eV, is well under HSE06's, 0.92, so their edges may be other states than the real ones, or have other shapes.", "The remaining notes are on the crystal's structure and ground state.", "The crystal's relaxation moved far from the starting structure.", "The ground state's moments on plutonium are the spins alone, without the orbital moments that spin–orbit coupling brings. The real moments on plutonium, and their order, may be quite different, or they may vanish.", "The magnetic order is undecided, since the lowest states are too close to rank with confidence."]}, "run_times": {"this_property": ["r²SCAN+rVV10 single point with band energies, 6 runs (12 atoms, 120 k-points, spin-polarised): from 1.8 min (bands at 1 k-point) to 3.5 min (bands at 300 k-points) on 16 vCPUs (Intel Xeon), summing to 18 min.", "BoltzTraP2, band interpolation and Boltzmann transport (12 atoms, 8 bands, 596 irreducible k-points): 10 s on 4 vCPUs (AMD EPYC).", "Together these used 4.7 vCPU-hours."]}}